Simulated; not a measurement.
{"formula": "Li2CrO4·2H2O", "space_group": "P2_12_12_1", "property": "electric field gradients and quadrupole couplings", "method": {"name": "r²SCAN", "program": "dft", "known_error": "In our tests on 74 crystals, 83 quadrupole couplings of various elements lay typically 10% from the measured ones, and within 25% four times in five, though small ones can be far off."}, "notes": ["The gradients are for atoms at rest. Vzz is the tensor's principal value of largest size. A coupling is the size of eQVzz/h, for the isotope's tabulated quadrupole moment Q (Stone, IAEA, INDC(NDS)-0833, 2021). A site's number counts its element's sites in the structure's order.", "Our tests had no ²H. Where water or a CH₃, NH₃ or NH₄ group turns, a measured coupling is an average, and can be far smaller.", "The remaining notes are on the crystal's structure and ground state.", "In a chromate or an alkali metal's vanadate, the gap in r²SCAN can be too wide, as four were by 15 to 23% in our tests."], "caution": "Some of these results are doubtful; see the notes after them.", "structure": {"cell": {"a": 5.47, "b": 7.704, "c": 11.875}, "sites": [["Li", "4a", 0.0821, 0.2048, 0.0006], ["Li", "4a", 0.1783, 0.1359, 0.3724], ["Cr", "4a", 0.1759, 0.1175, 0.6343], ["O", "4a", 0.1189, 0.6608, 0.8524], ["O", "4a", 0.1668, 0.7004, 0.1396], ["O", "4a", 0.196, 0.6666, 0.3872], ["O", "4a", 0.2009, 0.6426, 0.6112], ["O", "4a", 0.2246, 0.0156, 0.5144], ["O", "4a", 0.2408, 0.0043, 0.2381], ["H", "4a", 0.161, 0.7028, 0.3107], ["H", "4a", 0.1765, 0.6745, 0.6897], ["H", "4a", 0.2369, 0.5182, 0.6145], ["H", "4a", 0.2423, 0.5443, 0.3786]], "relaxed_in": "r²SCAN", "starting_structure": "a calculated one from the Materials Project"}, "values": {"sites": {"Li1": {"Vzz_1e21_V_per_m2": 0.115, "asymmetry": 0.38, "Vzz_axis": "towards a neighbouring O", "isotope": "7Li", "quadrupole_coupling_size_MHz": 0.111, "highest_NQR_line_MHz": 0.057}, "Li2": {"Vzz_1e21_V_per_m2": -0.043, "asymmetry": 0.87, "Vzz_axis": "at 53° to its shortest bond (to O)", "isotope": "7Li", "quadrupole_coupling_size_MHz": 0.042, "highest_NQR_line_MHz": 0.023}, "Cr": {"Vzz_1e21_V_per_m2": -0.74, "asymmetry": 0.88, "isotope": "53Cr", "quadrupole_coupling_size_MHz": 2.68, "highest_NQR_line_MHz": 1.51}, "O1": {"Vzz_1e21_V_per_m2": 3.62, "asymmetry": 0.41, "isotope": "17O", "quadrupole_coupling_size_MHz": 2.24, "highest_NQR_line_MHz": 0.652}, "O2": {"Vzz_1e21_V_per_m2": 3.6, "asymmetry": 0.2, "isotope": "17O", "quadrupole_coupling_size_MHz": 2.23, "highest_NQR_line_MHz": 0.664}, "O3": {"Vzz_1e21_V_per_m2": -14.0, "asymmetry": 0.77, "isotope": "17O", "quadrupole_coupling_size_MHz": 8.7, "highest_NQR_line_MHz": 2.39}, "O4": {"Vzz_1e21_V_per_m2": -13.9, "asymmetry": 0.77, "isotope": "17O", "quadrupole_coupling_size_MHz": 8.62, "highest_NQR_line_MHz": 2.37}, "O5": {"Vzz_1e21_V_per_m2": 3.72, "asymmetry": 0.38, "isotope": "17O", "quadrupole_coupling_size_MHz": 2.3, "highest_NQR_line_MHz": 0.673}, "O6": {"Vzz_1e21_V_per_m2": 2.84, "asymmetry": 0.09, "isotope": "17O", "quadrupole_coupling_size_MHz": 1.76, "highest_NQR_line_MHz": 0.526}, "H1": {"Vzz_1e21_V_per_m2": 3.97, "asymmetry": 0.1, "isotope": "2H", "quadrupole_coupling_size_MHz": 0.274, "highest_NQR_line_MHz": 0.213}, "H2": {"Vzz_1e21_V_per_m2": 3.82, "asymmetry": 0.1, "isotope": "2H", "quadrupole_coupling_size_MHz": 0.264, "highest_NQR_line_MHz": 0.205}, "H3": {"Vzz_1e21_V_per_m2": 3.5, "asymmetry": 0.12, "isotope": "2H", "quadrupole_coupling_size_MHz": 0.242, "highest_NQR_line_MHz": 0.189}, "H4": {"Vzz_1e21_V_per_m2": 3.41, "asymmetry": 0.12, "isotope": "2H", "quadrupole_coupling_size_MHz": 0.236, "highest_NQR_line_MHz": 0.184}}}, "ground_state": {"method": "r²SCAN", "program": "dft", "energy_above_hull_meV_per_atom": 2, "magnetic_order": "none"}, "notes_on_the_results": {"notes": ["Where the asymmetry is near 1, Vzz's sign and axis say little."]}, "run_times": {"this_property": ["r²SCAN single point with electric field gradients (52 atoms, 80 k-points): 22 s on 16 vCPUs (AMD EPYC)."]}}